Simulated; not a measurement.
{"formula": "LaSc5", "space_group": "R32", "property": "magnetic ground state among collinear orders", "method": {"name": "r²SCAN", "program": "dft", "known_error": "On metals with no moment on V to Ni or in an f shell in our tests, it told rightly whether a magnet has a net moment or is an antiferromagnet in 4 of 7, gave moments to 7 of 18 that have no magnetic order, and made weak magnets' moments several times too large. Its competing phases and elements may have used any of our builds. Put on one zero, their energies agreed within 0.13 meV per atom in nine of ten, but about one magnetic run in fifty ended in another state."}, "notes": ["The moments are spins alone, and a site's is that within a sphere whose radius is about 0.4 of its atom's shortest bond.", "A label such as Sc1 counts that element's sites, in the structure's order."], "caution": "Some of these results are doubtful; see the notes after them.", "values": {"magnetic_order": "ferromagnetic", "kind_of_order_is_decided_in_this_method": false, "net_moment_μB_per_formula_unit": 1.26, "magnetisation_T": 0.092, "site_moments_μB": {"Sc1": 0.13, "Sc2": 0.2}, "spin_polarisation_at_fermi_level_percent": -12, "list_of_orders": [{"order": "spins opposed in 2/3 of the Sc2–Sc2 pairs at 3.44 Å and 2/3 at 5.35 Å", "energy_meV_per_magnetic_atom": -0.1}, {"order": "parallel spins", "energy_meV_per_magnetic_atom": 0}, {"order": "spins opposed in 2/3 of the Sc2–Sc2 pairs at 3.44 Å and 1/3 at 5.35 Å (0.2 μB on only 1/3 of the Sc)", "energy_meV_per_magnetic_atom": 0.7}, {"order": "spins opposed in none of the Sc2–Sc2 pairs at 3.44 Å and all at 5.35 Å", "energy_meV_per_magnetic_atom": 1.4}]}, "structure": {"cell": {"a": 5.874, "c": 16.057}, "sites": [["La", "3a", 0, 0, 0], ["Sc", "6c", 0, 0, 0.3294], ["Sc", "9e", 0.6759, 0, 0.5]], "relaxed_in": "r²SCAN", "starting_structure": "a calculated one from the Alexandria database"}, "ground_state": {"method": "r²SCAN", "program": "dft", "energy_above_hull_meV_per_atom": 75}, "notes_on_the_results": {"notes": ["By their coarse meshes of k-points, the list's energies can be several meV off.", "The polarisation is averaged over about 0.1 eV, and is negative since it favours the minority spin.", "Another structure of this formula, one from Alexandria in space group Cm, lies 8 meV per atom below the crystal.", "The magnetic order is undecided, since the lowest states are too close to rank with confidence. One of them has opposed spins and no net moment, and the values are for another. DFT often gives a metal weak moments that the real one lacks, so this one's may not be real.", "This is the lowest state found from seven collinear starts. The list's distances and energies, per Sc, are from rougher runs with fewer k-points, on the structure relaxed from parallel spins. With the full k-points, and relaxed only where that promised a gain, the best other state lies 0.1 meV per Sc higher. The list leaves out the state without moments, which lies at +4.1."]}}